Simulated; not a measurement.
{"formula": "V14MoRu", "space_group": "P4/mmm", "property": "magnetic ground state among collinear orders", "method": {"name": "r²SCAN", "program": "dft", "known_error": "On metals of V to Ni other than oxides and halides in our tests, it told rightly whether a magnet has a net moment or is an antiferromagnet in 82 of 96, made strong magnets' net moments 14% too large on average, and gave moments to 13 of 22 that have no magnetic order. Its competing phases and elements may have used any of our builds. Put on one zero, their energies agreed within 0.13 meV per atom in nine of ten, but about one magnetic run in fifty ended in another state."}, "notes": ["The moments are spins alone, and a site's is that within a sphere whose radius is about 0.4 of its atom's shortest bond.", "A label such as V1 counts that element's sites, in the structure's order.", "Moments that are too large can reverse the polarisation's sign, as they do in iron.", "In our tests r²SCAN made most magnetic metals' net moments too large, a few by over half. A weak moment can be several times too large, and even a large one may not be real."], "caution": "Some of these results are doubtful; see the notes after them.", "structure": {"cell": {"a": 5.979, "c": 5.991}, "sites": [["V", "1a", 0, 0, 0], ["V", "1c", 0.5, 0.5, 0], ["V", "2e", 0, 0.5, 0.5], ["V", "2f", 0, 0.5, 0], ["V", "8r", 0.2513, 0.2513, 0.2487], ["Mo", "1b", 0, 0, 0.5], ["Ru", "1d", 0.5, 0.5, 0.5]], "relaxed_in": "r²SCAN", "starting_structure": "a calculated one from the Alexandria database"}, "values": {"magnetic_order": "ferromagnetic", "kind_of_order_is_decided_in_this_method": true, "net_moment_μB_per_formula_unit": 2.51, "magnetisation_T": 0.14, "site_moments_μB": {"V1": 0.08, "V2": 0.34, "V3": 0.72, "V4": -0.14, "V5": 0.07}, "spin_polarisation_at_fermi_level_percent": -20, "list_of_orders": [{"order": "parallel spins", "energy_meV_per_magnetic_atom": 0}, {"order": "spins opposed in all of the V3–V5 pairs at 2.60 Å", "energy_meV_per_magnetic_atom": 15.5}, {"order": "no moments", "energy_meV_per_magnetic_atom": 22}]}, "ground_state": {"method": "r²SCAN", "program": "dft", "energy_above_hull_meV_per_atom": 13}, "notes_on_the_results": {"notes": ["By their coarse meshes of k-points, the list's energies can be several meV off.", "The polarisation is averaged over about 0.1 eV, and is negative since it favours the minority spin.", "This is the lowest state found from 16 collinear starts. The list's distances and energies, per magnetic atom, are from rougher runs with fewer k-points, on the structure relaxed from parallel spins. With the two compared states relaxed and with the full k-points, the best other state lies 4.0 meV per magnetic atom higher. The atoms that count as magnetic here are 1/7 of the V."]}}